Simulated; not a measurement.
{"series": "TiCl4* + Al* → TiCl3* + AlCl* on γ-TiAl(110)", "what_changes": "the layer that covers the face", "about": "These values are gathered from the members' own records, and the series may have further members that aren't given here. A pair of members is compared in the methods that have both. The methods disagree on it if two put it in opposite orders, each by more than any stated margin, and it's otherwise too close to tell if one is within that margin. Signs are counted likewise. A percentage is null where the mean size is within the margin. Agreement between methods doesn't show that they're right.", "quantities": [{"quantity": "the top above the reactants, in eV", "methods_and_checks": ["Plane-wave PAW DFT. rev-vdW-DF2 made the structures and vibrations, from starts that learned potentials proposed, and r²SCAN+rVV10, optB88-vdW and RPBE are single points on those structures. optB88-vdW is close kin to rev-vdW-DF2, so their agreement shows little. RPBE has no dispersion, so it binds large fragments too weakly, to the slab and to each other. A star marks what is adsorbed. Energies are electronic, with no zero-point energy unless they say so. PET-MAD ran with D3 dispersion. A covered cell keeps its whole layer, and no barrier to getting through that is counted. Against 15 barriers of small molecules on Ru, Rh, Ir and NiAl, derived from measurements (three are those of functionals that match molecular beams, one of them RPBE), the mean absolute error was 0.41 eV (46% of the mean size) in rev-vdW-DF2, 0.50 (55%) in r²SCAN+rVV10, 0.35 (39%) in optB88-vdW and 0.16 (18%) in RPBE. On average rev-vdW-DF2 put the 7 from the gas 0.56 eV (77%) too low, the 5 splittings on the surface 0.29 eV (31%) too low and the 3 recombinations 0.28 eV (22%) too high. In rev-vdW-DF2, 29 differences between them of over 0.2 eV (0.87 on average) were 58% off, and 86% had the right sign. So rev-vdW-DF2 missed our pass mark (0.2 eV and 25%, with differences under 50% off and 85% right in sign). RPBE met it. Trends between faces are barely tested. No measured case had a halogen, a precursor or a large ligand, or was on Mo or a silicide. That check is of clean faces. Among spectators only two values were checked, water's binding among O on Ru and CO's barrier to burning among O on Rh (with 0.44 of a layer, against the measured 0.5), and the mean absolute error was 0.18 eV (20% of the mean size) in rev-vdW-DF2, 0.33 (37%) in r²SCAN+rVV10, 0.18 (21%) in optB88-vdW and 0.27 (30%) in RPBE. These are too few for a pass."], "members": [{"member": "none", "rev-vdW-DF2": 0.17, "r²SCAN+rVV10": 0.22, "optB88-vdW": 0.19, "RPBE": 0.29}, {"member": "Al*, 24 in the cell, or 17.5 a nm²", "note": "Its own record lists doubts.", "rev-vdW-DF2": 0.55, "r²SCAN+rVV10": 0.67, "optB88-vdW": 0.52, "RPBE": 0.4}], "agreement": {"margin": 0.05, "all methods but RPBE": {"on_each_member's_sign": {"agree": 2, "disagree": 0}, "on_each_pair's_order": {"agree": 1, "disagree": 0}}, "all methods": {"on_each_member's_sign": {"agree": 2, "disagree": 0}, "on_each_pair's_order": {"agree": 1, "disagree": 0}}, "r²SCAN+rVV10 against rev-vdW-DF2": {"on_each_member's_sign": {"agree": 2, "disagree": 0}, "on_each_pair's_order": {"agree": 1, "disagree": 0}, "mean_difference": 0.085, "mean_absolute_difference_as_percent_of_the_mean_size": 23.6, "mean_absolute_difference_in_changes_between_members_as_percent_of_their_mean_size": 18.4}, "optB88-vdW against rev-vdW-DF2": {"on_each_member's_sign": {"agree": 2, "disagree": 0}, "on_each_pair's_order": {"agree": 1, "disagree": 0}, "mean_difference": -0.005, "mean_absolute_difference_as_percent_of_the_mean_size": 6.9, "mean_absolute_difference_in_changes_between_members_as_percent_of_their_mean_size": 13.2}, "RPBE against rev-vdW-DF2": {"on_each_member's_sign": {"agree": 2, "disagree": 0}, "on_each_pair's_order": {"agree": 1, "disagree": 0}, "mean_difference": -0.015, "mean_absolute_difference_as_percent_of_the_mean_size": 37.5, "mean_absolute_difference_in_changes_between_members_as_percent_of_their_mean_size": 71.1}}}]}